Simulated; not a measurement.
{"formula": "Na3InAs2", "space_group": "P2_1/c", "property": "electric field gradients and quadrupole couplings", "method": {"name": "r²SCAN", "program": "dft", "known_error": "In our tests on 74 crystals, 83 quadrupole couplings of various elements lay typically 10% from the measured ones, and within 25% four times in five, though small ones can be far off."}, "notes": ["The gradients are for atoms at rest. Vzz is the tensor's principal value of largest size. A coupling is the size of eQVzz/h, for the isotope's tabulated quadrupole moment Q (Stone, IAEA, INDC(NDS)-0833, 2021). A site's number counts its element's sites in the structure's order.", "Spin–orbit coupling is left out, which can move the gradients at and beside In. In our tests it moved some heavy elements' by next to nothing, and Bi's in Bi₂Se₃ by over half."], "caution": "Some of these results are doubtful; see the notes after them.", "values": {"sites": {"Na1": {"Vzz_1e21_V_per_m2": 0.67, "asymmetry": 0.5, "isotope": "23Na", "quadrupole_coupling_size_MHz": 1.68, "highest_NQR_line_MHz": 0.874}, "Na2": {"Vzz_1e21_V_per_m2": -0.43, "asymmetry": 0.5, "isotope": "23Na", "quadrupole_coupling_size_MHz": 1.07, "highest_NQR_line_MHz": 0.559}, "Na3": {"Vzz_1e21_V_per_m2": -0.36, "asymmetry": 0.17, "isotope": "23Na", "quadrupole_coupling_size_MHz": 0.917, "highest_NQR_line_MHz": 0.461}, "Na4": {"Vzz_1e21_V_per_m2": -0.48, "asymmetry": 0.94, "isotope": "23Na", "quadrupole_coupling_size_MHz": 1.21, "highest_NQR_line_MHz": 0.69}, "Na5": {"Vzz_1e21_V_per_m2": 0.32, "asymmetry": 0.77, "isotope": "23Na", "quadrupole_coupling_size_MHz": 0.815, "highest_NQR_line_MHz": 0.446}, "Na6": {"Vzz_1e21_V_per_m2": 0.35, "asymmetry": 0.48, "isotope": "23Na", "quadrupole_coupling_size_MHz": 0.892, "highest_NQR_line_MHz": 0.463}, "In1": {"Vzz_1e21_V_per_m2": -3.48, "asymmetry": 0.43, "isotope": "115In", "quadrupole_coupling_size_MHz": 64.9, "highest_NQR_line_MHz": 10.7}, "In2": {"Vzz_1e21_V_per_m2": 2.39, "asymmetry": 0.52, "isotope": "115In", "quadrupole_coupling_size_MHz": 44.6, "highest_NQR_line_MHz": 7.26}, "As1": {"Vzz_1e21_V_per_m2": 14.7, "asymmetry": 0.99, "isotope": "75As", "quadrupole_coupling_size_MHz": 111, "highest_NQR_line_MHz": 63.7}, "As2": {"Vzz_1e21_V_per_m2": 16.1, "asymmetry": 0.77, "Vzz_axis": "at 29° to its shortest bond (to In)", "isotope": "75As", "quadrupole_coupling_size_MHz": 121, "highest_NQR_line_MHz": 66.1}, "As3": {"Vzz_1e21_V_per_m2": -13.8, "asymmetry": 0.32, "Vzz_axis": "at 88° to its shortest bond (to In)", "isotope": "75As", "quadrupole_coupling_size_MHz": 104, "highest_NQR_line_MHz": 52.9}, "As4": {"Vzz_1e21_V_per_m2": -14.6, "asymmetry": 0.64, "Vzz_axis": "at 89° to its shortest bond (to In)", "isotope": "75As", "quadrupole_coupling_size_MHz": 110, "highest_NQR_line_MHz": 58.7}}}, "structure": {"cell": {"a": 9.678, "b": 7.517, "c": 15.691, "beta": 92.76}, "sites": [["Na", "4e", 0.0604, 0.0108, 0.3944], ["Na", "4e", 0.1171, 0.1524, 0.046], ["Na", "4e", 0.1783, 0.51, 0.3616], ["Na", "4e", 0.3123, 0.0303, 0.6485], ["Na", "4e", 0.373, 0.1519, 0.2966], ["Na", "4e", 0.4337, 0.5258, 0.6058], ["In", "4e", 0.1374, 0.6516, 0.7089], ["In", "4e", 0.3748, 0.6403, 0.9579], ["As", "4e", 0.093, 0.2117, 0.2255], ["As", "4e", 0.1513, 0.7372, 0.5397], ["As", "4e", 0.3722, 0.2215, 0.4767], ["As", "4e", 0.3776, 0.7406, 0.792]], "relaxed_in": "r²SCAN", "starting_structure": "a measured one from the Crystallography Open Database"}, "ground_state": {"method": "r²SCAN", "program": "dft", "energy_above_hull_meV_per_atom": 0, "magnetic_order": "none"}, "notes_on_the_results": {"notes": ["By Löwdin's projections, As1's p orbital along the axis of Vzz holds 1.19 electrons, and the two across it 1.55 each on average; As2's p orbital along the axis of Vzz holds 1.19 electrons, and the two across it 1.56 each on average; As4's p orbital along the axis of Vzz holds 1.64 electrons, and the two across it 1.31 each on average. These counts move charge from anions to cations, so they compare only between sites with like neighbours, and to about 0.03 electron. In our tests such counts followed large changes of a gradient, but not always those of about 10%.", "Where the asymmetry is near 1, Vzz's sign and axis say little.", "The remaining notes are on the crystal's structure and ground state.", "Learned potentials relaxed some other structures of this formula and put them higher, and DFT didn't calculate them, so one may still be lower.", "At its size, the gap in r²SCAN is typically 20 to 40% too narrow, by our tests, and can be under half the real one."]}, "run_times": {"this_property": ["r²SCAN single point with electric field gradients (48 atoms, 36 k-points): 30 s on 16 vCPUs (AMD EPYC).", "r²SCAN single point (48 atoms, 36 k-points): 84 s on 16 vCPUs (Intel Xeon).", "Together these used 30 vCPU-minutes."]}}